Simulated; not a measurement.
{"formula": "C6H8BrN3O2", "space_group": "P2_1/c", "property": "relaxed structure and formation energy", "method": {"name": "r²SCAN+rVV10", "program": "dft", "known_error": "On molecular and organic crystals with hydrogen in our tests, none with a Hubbard U, it put 14 formation energies 0.1 eV per atom below their measured enthalpies, and made volumes 5% too small, on average. Its competing phases and elements may have used any of our builds. Put on one zero, their energies agreed within 0.13 meV per atom in nine of ten, but about one magnetic run in fifty ended in another state."}, "notes": ["The hull is built from a list of measured and predicted phases of these elements, in the same method. Most of those were relaxed by a learned potential and then loosely by DFT, which in a few left the potential's cell as it was.", "The formation energy leaves out zero-point energy, which matters with so much hydrogen.", "The cohesive energy is relative to free atoms, and not to free molecules.", "An organic compound can lie far above the hull and still keep, since its bonds change only over high barriers.", "The groups are judged by their atoms' distances, and leave out bonds to metals.", "A label such as C1 counts that element's sites, in the structure's order.", "The formation energy is relative to graphite, H₂ molecules, O₂ molecules, N₂ molecules and solid Br₂.", "Our list of phases has no other structure of this formula, so none was compared.", "In a crystal of molecules, the gap in r²SCAN+rVV10 was typically 35 to 45% narrower than by G₀W₀ in our tests."], "structure": {"cell": {"a": 11.888, "b": 10.81, "c": 6.178, "beta": 97.64}, "sites": [["C", "4e", 0.0646, 0.0879, 0.2591], ["C", "4e", 0.1351, 0.5253, 0.7726], ["C", "4e", 0.181, 0.7176, 0.7928], ["C", "4e", 0.2796, 0.6509, 0.7852], ["C", "4e", 0.3203, 0.0797, 0.2434], ["C", "4e", 0.3563, 0.0853, 0.0185], ["H", "4e", 0.0439, 0.1192, 0.09], ["H", "4e", -0.014, 0.0661, 0.3231], ["H", "4e", 0.1055, 0.1648, 0.3527], ["H", "4e", 0.1735, 0.6832, 0.3042], ["H", "4e", 0.2715, 0.1615, 0.2745], ["H", "4e", 0.3965, 0.0765, 0.3633], ["H", "4e", 0.4034, 0.0044, -0.0215], ["H", "4e", 0.4046, 0.1689, -0.0005], ["O", "4e", 0.3998, 0.6882, 0.2952], ["O", "4e", 0.4716, 0.6258, 0.8129], ["N", "4e", 0.0926, 0.6395, 0.7862], ["N", "4e", 0.2494, 0.5273, 0.773], ["N", "4e", 0.3899, 0.6974, 0.7985], ["Br", "4e", 0.2237, 0.0916, 0.7914]], "relaxed_in": "r²SCAN+rVV10", "before_relaxation": {"source": "a measured one from the Crystallography Open Database", "space_group": "P2_1/c", "cell": {"a": 12.078, "b": 11.127, "c": 6.395, "beta": 97.27}, "sites": [["C", "4e", 0.0661, 0.0919, 0.2554], ["C", "4e", 0.1348, 0.5189, 0.7749], ["C", "4e", 0.1809, 0.705, 0.8112], ["C", "4e", 0.2766, 0.6411, 0.7998], ["C", "4e", 0.3185, 0.0809, 0.2394], ["C", "4e", 0.3544, 0.0795, 0.021], ["H", "4e", 0.0112, 0.086, 0.1334], ["H", "4e", 0.0293, 0.1012, 0.3791], ["H", "4e", 0.1131, 0.1601, 0.2413], ["H", "4e", 0.1767, 0.712, 0.3258], ["H", "4e", 0.278, 0.1546, 0.2577], ["H", "4e", 0.3843, 0.0801, 0.3435], ["H", "4e", 0.3973, 0.0072, 0.0042], ["H", "4e", 0.4024, 0.148, 0.0057], ["O", "4e", 0.3956, 0.7022, 0.326], ["O", "4e", 0.466, 0.619, 0.8259], ["N", "4e", 0.0929, 0.628, 0.7977], ["N", "4e", 0.2479, 0.5219, 0.7759], ["N", "4e", 0.386, 0.6877, 0.8174], ["Br", "4e", 0.2282, 0.085, 0.8028]]}}, "values": {"formation_energy_eV_per_atom": -0.114, "energy_above_hull_meV_per_atom": 410, "cohesive_energy_eV_per_atom": 4.44, "band_gap_eV": 2.6, "gap_is_direct": false, "least_direct_gap_eV": 2.62, "density_g_per_cm3": 1.98, "volume_Å3_per_atom": 9.84, "magnetic_order": "none", "covalent_groups_of_non_metals_per_formula_unit": {"C6H8BrN3O2": 1}, "dimensions_of_bonding": 0, "is_polar": false, "nearest_neighbours_Å": {"C–H": 1.08, "O–N": 1.24, "C–N": 1.34, "C–Br": 1.97}, "neighbours": {"C1": "3 H (2 at 1.09 and 1 at 1.10 Å) and 1 C at 1.48 Å", "C2 and C4": "2 N at 1.34 to 1.40 Å and 1 C at 1.38 to 1.48 Å", "C3": "1 H at 1.08 Å, 1 N at 1.34 Å and 1 C at 1.38 Å (N–C–C 110°)", "C5": "2 H at 1.09 Å (109° apart), 1 N at 1.46 Å and 1 C at 1.51 Å (N–C–C 113°)", "C6": "2 H at 1.08 and 1.09 Å (110° apart), 1 C at 1.51 Å and 1 Br at 1.97 Å (C–C–Br 111°)", "H1, H2, H3, H4, H5, H6, H7 and H8": "1 C at 1.08 to 1.10 Å", "O1 and O2": "1 N at 1.24 Å", "N1": "2 C at 1.34 Å (106° apart)", "N2": "3 C (1 at 1.36, 1 at 1.38 and 1 at 1.46 Å)", "N3": "2 O at 1.24 Å (123° apart) and 1 C at 1.40 Å", "Br": "1 C at 1.97 Å"}, "lowest_mixture_of_other_formulas": [{"formula": "NH4Br", "space_group": "P-43m", "share_of_atoms": 0.3, "formation_energy_eV_per_atom": -0.6, "structure_is_from": "the Materials Project"}, {"formula": "C", "share_of_atoms": 0.263}, {"formula": "NH4HCO3", "space_group": "Pccn", "share_of_atoms": 0.25, "formation_energy_eV_per_atom": -0.965, "structure_is_from": "the Materials Project"}, {"formula": "NH4CH2O2N", "space_group": "Ibam", "share_of_atoms": 0.138, "formation_energy_eV_per_atom": -0.731, "structure_is_from": "the Materials Project"}, {"formula": "N2", "space_group": "P4_2/mnm", "share_of_atoms": 0.05, "formation_energy_eV_per_atom": -0.047, "structure_is_from": "the Materials Project"}], "energy_above_that_mixture_meV_per_atom": 410}, "measured": ["Measured at an unlisted temperature: a = 12.078 Å, b = 11.127 Å, c = 6.395 Å and β = 97.27° (Balliano et al., Zeitschrift für Kristallographie - New Crystal Structures 221, 49, 2006; COD 8101913). The relaxed volume is 7.7% smaller. In the measured cell, the relaxed fractional coordinates put every atom but H within 0.27 Å of its measured place, and every H within 0.74 Å. A measured place of H is often rough, above all where it was found with X-rays, which hardly see H and put it too near the atom that it is bonded to.", "Measured: volume 10.66 Å³/atom (293 K, diffraction)."], "notes_on_the_results": {"notes": ["DFT reaches this structure both by itself and after a learned potential has taken the relaxation's first steps. No distortion of lower symmetry was looked for, except any that an order of spins or orbitals brings, so the crystal may be unstable against one.", "Its volume ends 8% smaller than in the measured structure from which it began. The calculation leaves out thermal and zero-point expansion.", "The strongest bonds, judged by their lengths, form separate C₆H₈O₂N₃Br groups, and the shortest contact between those is H–H at 2.28 Å. Between atoms other than H it is O–N at 3.06 Å.", "No moments survive from a start with parallel spins.", "The band gap is indirect, from Γ to a point near k = (0.44, 0, −0.26). The least direct gap lies at a point near k = (0.32, 0, −0.08). Here k is in the reciprocal axes of the conventional cell."]}, "run_times": {"relaxation_and_ground_state": ["The learned potential PET-MAD, first guess at the structure, which DFT may not use (80 atoms): 36 s on 4 vCPUs (AMD EPYC).", "r²SCAN+rVV10 single point, 2 runs (80 atoms, 12 k-points, spin-polarised): 27 s each on 16 vCPUs (Intel Xeon).", "r²SCAN+rVV10 relaxation, 3 runs (80 atoms): from 34 s (12 k-points, 15 steps) to 1.7 min (12 k-points, 17 steps) on 16 vCPUs (Intel Xeon), summing to 2.9 min.", "r²SCAN+rVV10 single point with band energies, 3 runs (80 atoms, 16 k-points): from 21 s (bands at 10 k-points) to 26 s (bands at 32 k-points) on 16 vCPUs (Intel Xeon), summing to 71 s.", "Together these used 82 vCPU-minutes."]}}